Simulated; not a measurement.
{"formula": "SrLa2Se4", "space_group": "I-42d", "property": "large polarons", "method": {"name": "r²SCAN+rVV10, by Fröhlich's model and Feynman's solution of it, from the band masses, the Born charges and the vibrations at Γ, with the response to a field in r²SCAN", "program": "dft", "known_error": "In our tests on six simple semiconductors and halides, the electrons' coupling lay within 20% of the value that follows from measurements in five (listed by Devreese, arXiv:cond-mat/0004497) and was half of it in CuCl (whose measured phonon we took from memory), and holes, edges of d or f bands and compounds of Pb, Bi or Po weren't tested."}, "notes": ["Spin–orbit coupling is left out. Where an edge is made of the levels of Se, other than s levels, it can change that carrier's mass severalfold, and the other values change with the mass.", "Masses are in electron masses, at the polar phonons' energy from each band edge, and α is the Fröhlich coupling. The model leaves out short-range forces, which can trap a carrier whatever its α.", "Here k is in the reciprocal vectors of the cell that is given.", "The remaining notes are on the crystal's structure and ground state.", "The gap in r²SCAN+rVV10 is typically 20 to 30% too narrow, by our tests."], "caution": "The crystal's structure or ground state is in some doubt; see the notes after the results.", "structure": {"cell": {"a": 9.128, "c": 9.099}, "sites": [["Sr", "4a", 0, 0, 0], ["La", "8d", 0.3712, 0.25, 0.125], ["Se", "16e", 0.0751, 0.1743, 0.3056]], "relaxed_in": "r²SCAN+rVV10", "starting_structure": "a calculated one from the Materials Project"}, "values": {"electron_frohlich_coupling": 1.49, "electron_polaron_binding_meV": 37, "electron_polaron_mass_m_e": 0.8, "hole_frohlich_coupling": null, "hole_polaron_binding_meV": null, "hole_polaron_mass_m_e": null, "mean_longitudinal_polar_phonon_meV": 25}, "ground_state": {"method": "r²SCAN+rVV10", "program": "dft", "energy_above_hull_meV_per_atom": 0, "magnetic_order": "none"}, "notes_on_the_results": {"notes": ["ε∞ is 7.43 and ε₀ is 18.6, and 1/ε∞ − 1/ε₀, as a mean over directions, is 0.0807. The longitudinal polar modes that screen most lie at about 26 meV.", "Electrons, at Γ: the conductivity mass is 0.60, and α uses ⟨√m⟩² = 0.61. Summed over the polar modes, α is 1.49, and with a mean phonon of 25 meV the length √(ħ/2mω) is 15.9 Å. The polaron is bound by 37.4 meV, and its mass is 0.80.", "Holes, at Γ: the conductivity mass is 1.0, and α uses ⟨√m⟩² = 1.2, over 2 bands. Summed over the polar modes, α is 2.05, and with a mean phonon of 25 meV the length √(ħ/2mω) is 11.5 Å. The polaron is bound by 52.0 meV, and its mass is 2.0. With the band's anisotropy, the coupling is taken to add to the polaron's mass as α = 3.04 would in a round band. The bands' mixing, which is left out, would make the polaron heavier. By direction and band, the masses run from about 0.20 to 11 or more, so one mass stands for them only roughly. None of these numbers for the holes counts as a value, since in r²SCAN+rVV10 another valley at the zone-boundary point k = (1, 0, 0), or a flat stretch of the band, lies within 0.05 eV of their edge, and the model leaves that out.", "The remaining notes are on the crystal's structure and ground state.", "Learned potentials relaxed some other structures of this formula and put them higher, and DFT didn't calculate them, so one may still be lower."]}, "run_times": {"this_property": ["r²SCAN+rVV10 finite-difference Γ-point phonons with their ground state (14 atoms, 45 k-points): 99 s on 16 vCPUs (AMD EPYC).", "r²SCAN DFPT permittivity and Born charges with their ground state (14 atoms, 45 k-points, further k-points of its own for the field's response): 33 s on 16 vCPUs (Intel Xeon).", "r²SCAN+rVV10 single point with band energies (14 atoms, 3×3×3 k-mesh, bands at 49 k-points): 19 s on 16 vCPUs (AMD EPYC).", "r²SCAN+rVV10 single point with band energies, 2 runs (14 atoms, 3×3×3 k-mesh, bands at 3 k-points): 14 to 15 s each on 4 vCPUs (AMD EPYC).", "Together these used 42 vCPU-minutes."]}}